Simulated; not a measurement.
{"formula": "La3Ir2Pd2Si4", "space_group": "Immm", "property": "Mössbauer parameters", "of": {"nucleus": "193Ir"}, "method": {"name": "r²SCAN", "program": "dft", "known_error": "These runs use's own PAW data, which differ from the ground state's."}, "notes": ["Spin–orbit coupling is left out, which can move the gradients at and beside Ir. In our tests it moved some heavy elements' by next to nothing, and Bi's in Bi₂Se₃ by over half."], "structure": {"cell": {"a": 4.161, "b": 4.208, "c": 25.073}, "sites": [["La", "2a", 0, 0, 0], ["La", "4j", 0.5, 0, 0.3534], ["Ir", "4i", 0, 0, 0.2495], ["Pd", "4j", 0.5, 0, 0.1005], ["Si", "4i", 0, 0, 0.4523], ["Si", "4j", 0.5, 0, 0.2003]], "relaxed_in": "r²SCAN", "starting_structure": "a calculated one from the Open Quantum Materials Database"}, "values": {"sites": {"Ir": {"isomer_shift_mm_per_s": 0.02, "quadrupole_splitting_mm_per_s": -0.09, "Vzz_1e21_V_per_m2": -0.57, "asymmetry": 0.19, "Vzz_axis": "along a"}}}, "ground_state": {"method": "r²SCAN", "program": "dft", "energy_above_hull_meV_per_atom": 0, "magnetic_order": "none"}, "notes_on_the_results": {"notes": ["The parameters are for atoms at rest. Velocities are for the γ ray of 73 keV. The splitting has the sign of eQVzz, for the ground level's tabulated quadrupole moment Q of +751 mb (Stone, IAEA, INDC(NDS)-0833, 2021).", "By Löwdin's projections in the DFT code, Ir's d orbitals hold 8.06 electrons, and dxy + dx²−y² − (dxz + dyz)/2 − dz² is +0.11, with z along the axis of Vzz. These counts move charge from anions to cations, so they compare only between sites with like neighbours, and to about 0.03 electron. A positive imbalance makes Vzz more positive, but uneven p orbitals, which aren't counted, often outweigh it.", "The isomer shift is against Ir metal, from the density at the nucleus by a straight line that is fitted to the measured shifts of 7 sites. So few sites make the known error itself unsure, and five of them are complex ions, which we calculated in salts of our own choice."]}, "run_times": {"this_property": ["r²SCAN single point with electric field gradients (11 atoms, 880 k-points): 53 s on 4 vCPUs (Intel Xeon).", "r²SCAN single point with electric field gradients on a coarser k-mesh as a check (11 atoms, 400 k-points): 51 s on 4 vCPUs (Intel Xeon).", "r²SCAN single point (11 atoms, 400 k-points): 39 s on 4 vCPUs (AMD EPYC).", "Together these used 9.5 vCPU-minutes."]}}